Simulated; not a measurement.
{"formula": "Ba2DyUO6", "space_group": "I4/m", "property": "relaxed structure and formation energy", "method": {"name": "r²SCAN+U (U = 1 eV on uranium)", "program": "our DFT code", "known_error": "On oxides and halides of Ce and uranium in our tests, it missed measured formation enthalpies by 0.04 eV per atom on average."}, "notes": ["A learned potential took the relaxation's first steps, and DFT finished it. No distortion of lower symmetry was looked for, except any that an order of spins or orbitals brings, so the crystal may be unstable against one.", "The values with spin–orbit coupling rest on a further run, with no atom moved and the spins started along c. All the others leave it out.", "The hull is built from a list of measured and predicted phases of these elements, in the same method. Most of those were relaxed by a learned potential and then loosely by DFT, which in a few left the potential's cell as it was.", "The energies of the metals with a U, and of O₂, F₂ and Cl₂, each have a shift that is fitted to measured formation enthalpies.", "A label such as O1 counts that element's sites, in the structure's order.", "Dy is calculated as trivalent, with its 4f electrons held in the core, so their moment and levels are left out. Its PAW file is pslibrary's, regenerated with an added f projector that was set by agreement with VASP.", "Holding 4f in the core leaves false steps in formation energy from one lanthanide to the next. In our tests against measurement, and relative to La₂O₃, the sesquioxides in plain r²SCAN are bound too weakly by 0.4 eV for each Pr, 0.25 for Nd and 0.1 for Sm, and too strongly by up to 0.1 for Tb to Er and 0.2 for Tm. Gd's and Lu's, with 4f in the valence, are 0.15 and 0.2 too weak on that scale. The steps are smaller in alloys. The energy above the hull mostly cancels these steps. A frozen 4f shell overstates the lanthanides' contraction. In our r²SCAN tests against measured cells, insulators' volumes were typically 2% too large with Pr or Nd and 1 to 2% too small with Dy to Tm, against 0.5% too large with Y, La or Lu.", "The moments on uranium are the spins alone, without the orbital moment, which opposes the spin and is usually as large or larger. The real moments on uranium, and their order, may be quite different, or they may vanish.", "Uranium has no stable isotope, so this crystal is radioactive.", "Its gap is called direct or indirect in the zone of the magnetic cell, which is twice as large as the crystal's primitive cell and folds its bands.", "The formation energy isn't corrected for spin–orbit coupling.", "In our tests on UO₂, CeO₂ and CeF₃, the gap in r²SCAN+U was about 1 to 3 eV too narrow (against the measured gaps in Chen and Kaltsoyannis, J. Phys. Chem. C 126, 11426, 2022; Lukens et al., Chemical Science, 2023; and Itoh et al., Journal of Luminescence, 2009).", "With spin–orbit coupling a gap in r²SCAN+U is usually too narrow, so it needn't be nearer the real one than the gap without.", "Its values with spin–orbit coupling are our DFT code's without it, plus the changes that VASP finds in r²SCAN+U, since our DFT code can't add it with our PAW files that hold 4f electrons in the core.", "r²SCAN+U can choose the wrong magnetic order, or give one to a crystal that really has none."], "caution": "Some of these results are doubtful; see the notes after them.", "values": {"formation_energy_eV_per_atom": -3.613, "energy_above_hull_meV_per_atom": 0, "band_gap_eV": 2.81, "gap_is_direct": true, "least_direct_gap_eV": 2.81, "density_g_per_cm3": 7.77, "volume_Å3_per_atom": 16.48, "magnetic_order_without_4f_moments": "antiferromagnetic", "kind_of_order_is_decided_in_this_method": false, "net_moment_without_4f_moments_μB_per_formula_unit": 0.0, "band_gap_with_spin_orbit_eV": 2.55, "dimensions_of_bonding": 3, "is_polar": false, "nearest_neighbours_Å": {"U–O": 2.16, "Dy–O": 2.25, "Ba–O": 2.79}, "neighbours": {"Ba": "12 O (4 at 2.79, 4 at 3.06 and 4 at 3.42 Å) [distorted BaO₁₂ cuboctahedron]", "Dy": "6 O (2 at 2.25 and 4 at 2.26 Å) [DyO₆ octahedron]", "U": "6 O at 2.16 Å [UO₆ octahedron]", "O1": "1 U at 2.16 Å, 1 Dy at 2.25 Å and 4 Ba at 3.06 Å", "O2": "1 U at 2.16 Å, 1 Dy at 2.26 Å and 4 Ba (2 at 2.79 and 2 at 3.42 Å)"}, "shortest_distances_of_other_pairs_Å": {"Ba–Dy": 3.77, "Ba–U": 3.77}, "lowest_mixture_of_other_formulas": [{"formula": "BaDy2O4", "space_group": "Pnma", "share_of_atoms": 0.35, "formation_energy_eV_per_atom": -3.697, "structure_is_from": "the Materials Project"}, {"formula": "Ba2U2O7", "space_group": "Imma", "share_of_atoms": 0.275, "formation_energy_eV_per_atom": -3.538, "structure_is_from": "the Materials Project"}, {"formula": "Ba17U11O42", "space_group": "P-1", "share_of_atoms": 0.219, "formation_energy_eV_per_atom": -3.412, "structure_is_from": "the Materials Project"}, {"formula": "Ba3UO6", "space_group": "P2_1/c", "share_of_atoms": 0.156, "formation_energy_eV_per_atom": -3.296, "structure_is_by_analogy": true}], "energy_above_that_mixture_meV_per_atom": -85}, "structure": {"cell": {"a": 6.116, "c": 8.814}, "sites": [["Ba", "4d", 0, 0.5, 0.25], ["Dy", "2a", 0, 0, 0], ["U", "2b", 0, 0, 0.5], ["O", "4e", 0, 0, 0.2554], ["O", "8h", 0.2041, 0.3078, 0]], "relaxed_in": "r²SCAN+U (U = 1 eV on uranium)", "before_relaxation": {"source": "a calculated one from the Alexandria database", "space_group": "I4/m", "cell": {"a": 6.165, "c": 8.872}, "sites": [["Ba", "4d", 0, 0.5, 0.25], ["Dy", "2a", 0, 0, 0], ["U", "2b", 0, 0, 0.5], ["O", "4e", 0, 0, 0.2559], ["O", "8h", 0.2068, 0.3063, 0]]}}, "notes_on_the_results": {"notes": ["Through its 12 O, Ba shares faces with 6 Ba, 4 Dy and 4 U, and corners with 12 Ba. Through its 6 O, Dy shares faces with 8 Ba, and corners with 6 U. Through its 6 O, U shares faces with 8 Ba, and corners with 6 Dy.", "The formation energy is relative to bcc Ba, hcp Dy (taken without spin, though weak 5d moments would lower that metal by about 20 meV per atom in r²SCAN with 4f frozen), uranium's fitted energy and O₂'s fitted energy.", "Another structure of this formula, one from OQMD in space group C2/m, lies 2 meV per atom below the crystal, which counts as a tie, and has nearly the same volume.", "The magnetic order is undecided, since the lowest states are too close to rank with confidence.", "The gap depends on the order: in r²SCAN+U and on the same k-points, another state, with a net moment of 1.0 μB per formula unit, has a gap that is 0.07 eV narrower.", "Occupations of the f shells' natural orbitals, out of 1 for each spin, with U = 1 eV on uranium: U, majority 1.00, 0.23 × 3, 0.08 × 3 and minority 0.18 × 3, 0.08 × 3, 0.00. These 5f orbitals are found without spin–orbit coupling, which would mix them, so the real states are combinations of them.", "The electrons with a U may settle in several states, and this is the lowest that a search found in this cell.", "In VASP's r²SCAN+U, the gap with spin–orbit coupling is 2.53 eV, against 2.79 eV without it. Its band edges weren't searched for again with spin–orbit coupling, so its gap with that may be too wide. VASP's runs for spin–orbit coupling didn't start from its filling of the orbitals, and with a U they may have ended in others."]}, "run_times": {"relaxation_and_ground_state": ["The learned potential PET-OMat, first guess at the structure, which DFT may not use (10 atoms): 8 s on 4 vCPUs (Intel Xeon).", "Our DFT code, r²SCAN+U single point, 9 runs: from 7 s (10 atoms, 4×4×4 k-mesh, light settings) to 70 s (10 atoms, 6×6×6 k-mesh, spin-polarised) on 4 vCPUs (Intel Xeon), summing to 5.6 min.", "Our DFT code, r²SCAN+U single point, 2 runs (20 atoms, spin-polarised): 25 s (32 k-points, light settings) and 60 s (108 k-points) on 16 vCPUs (Intel Xeon).", "Our DFT code, r²SCAN+U search for the lowest filling of the orbitals, 2 runs (spin-polarised, light settings): 36 s (20 atoms, 12 k-points) and 77 s (10 atoms, 16 k-points) on 4 vCPUs (Intel Xeon).", "Our DFT code, r²SCAN+U relaxation (10 atoms, 4×4×4 k-mesh, spin-polarised, 5 steps): 72 s on 4 vCPUs (Intel Xeon).", "Our DFT code, r²SCAN+U single point with band energies, 2 runs (20 atoms, 108 k-points, spin-polarised): 86 s (bands at 58 k-points) and 94 s (bands at 134 k-points) on 16 vCPUs (Intel Xeon)."]}}